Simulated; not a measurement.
{"formula": "SrPd2Bi2", "space_group": "P4/nmm", "property": "band gap", "method": {"name": "HSE06, without phonons or spin–orbit coupling, but for the values that name the coupling", "program": "dft", "known_error": "In our tests HSE06 closed several narrow gaps, of up to 0.3 eV, and an optical one of 0.75 eV. A zero can also be false where the real crystal has a lower symmetry."}, "notes": ["The remaining notes are on the crystal's structure and ground state.", "A real form can lie above another if it is made at high pressure or temperature. DFT can also misrank two forms, as r²SCAN puts rutile above anatase, and hcp Co above bcc."], "caution": "The crystal's structure or ground state is in some doubt; see the notes after the results.", "values": {"band_gap_eV": 0.0, "band_gap_with_spin_orbit_eV": 0.0}, "measured": ["Measured: band gap 0 eV (CaBe2Ge2 type, a metal, no gap)."], "structure": {"origin_choice": 2, "cell": {"a": 4.817, "c": 10.844}, "sites": [["Sr", "2c", 0.25, 0.25, 0.2371], ["Pd", "2a", 0.75, 0.25, 0], ["Pd", "2c", 0.25, 0.25, 0.6288], ["Bi", "2b", 0.75, 0.25, 0.5], ["Bi", "2c", 0.25, 0.25, 0.8762]], "relaxed_in": "r²SCAN+rVV10", "starting_structure": "a calculated one from the Materials Project"}, "ground_state": {"method": "r²SCAN+rVV10", "program": "dft", "energy_above_hull_meV_per_atom": 6, "band_gap_eV": 0.0, "band_gap_with_spin_orbit_eV": 0.0, "magnetic_order": "none"}, "notes_on_the_results": {"notes": ["When HSE06 is made self-consistent with spin–orbit coupling, there is still no gap.", "The remaining notes are on the crystal's structure and ground state.", "The crystal lies 6 meV per atom above another structure of this formula, one from the Materials Project in space group P2_1/m."]}, "run_times": {"this_property": ["HSE06 single point with band energies (10 atoms, 64 k-points, bands at 3 k-points): 96 s on 16 vCPUs (AMD EPYC).", "r²SCAN+SOC single point with band energies (10 atoms, 100 k-points, with a search for the band edges over many further k-points): 15 s on 16 vCPUs (AMD EPYC).", "HSE06+SOC single point with band energies (10 atoms, 64 k-points, bands at 1 k-point): 5.1 min on 32 vCPUs (AMD EPYC).", "r²SCAN single point, 2 runs (10 atoms): 8 s (75 k-points) and 17 s (384 k-points) on 4 vCPUs (AMD EPYC).", "r²SCAN single point with band energies (10 atoms, 192 k-points, bands at 101 k-points): 11 s on 16 vCPUs (AMD EPYC).", "Together these used 3.3 vCPU-hours."]}}